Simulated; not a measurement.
{"material": "amorphous SiO₂/largely crystalline HfO₂ with an oxide layer of 75% W and 25% Ce", "family": "dipole layers between amorphous silica and largely crystalline hafnia", "design": {"dopant": "W", "codopant": "Ce", "share": 25}, "added_cations_1e14_per_cm2": {"Ce": 1.81, "W": 5.44}, "method": "Learned potentials made this structure. NEP89 quenched the two films, and PET-MAD relaxed them, and then, with every mass set to 25 u, melted the middle of the stack at 5000 K, held it at 3200 K for 4.5 ps, cooled it to 1400 K in 9 ps and then to 100 K, and relaxed it. r²SCAN at 500 eV (PAW, Γ point, dipole correction) then relaxed it for up to 12 steps, towards 0.12 eV/Å. Atoms tagged 0 stayed where the potentials put them, and those tagged 2 moved as one body. The undoped stacks' and crystalline oxides' values were calculated beforehand in the DFT code, with the same PAW files. A threshold shift is the vacuum step of a blank, which is the same stack with a layer of HfO₂, less this stack's.", "check_against_measurements": "This method missed its check: for six elements, differences between mean shifts were 0.32 V off, where 0.25 was allowed and predicting no change gives 0.44. That supports a large change's direction, and not its size. The other quantities are unchecked. No measured shift was compared for Ce. No measured shift was compared for W.", "limits": "There is no silicon channel, gate metal or fixed charge, and the layer was put at the interface by hand. The potentials have no explicit long-range electrostatics. PET-MAD's energies favour large dipoles more than r²SCAN's do, so it probably exaggerates differences between layers. The slab's free faces can set its gap. The melt's height is fixed by an assumed volume for each oxide, which the added thickness mostly repeats.", "note": "This is one small glass. Its step scatters from glass to glass by 0.6 to 1.2 V, depending on the layer, so only the mean of many is a prediction. A state's shares are as the DFT code divides it among the atoms, and another division would give other shares.", "zero_of_the_shifts": "The blank only adds HfO₂ to HfO₂, which should shift nothing, yet its vacuum step lies 0.26 ± 0.05 V from that of the stack with no layer, for an unknown cause. So the zero of these shifts is unsure by about that much, and those from the blank were mostly more negative than the measured ones.", "threshold_shift_of_all_cells_V": {"mean": -0.38, "standard_error": 0.066, "cells": 123, "mean_from_the_stack_with_no_layer": -0.108}, "r2SCAN": {"vacuum_step_hafnia_less_silica_eV": -1.602, "slab_gap_eV": 1.773, "highest_filled_state_shares": {"O": 0.96, "Si": 0.0, "Hf": 0.04, "W": 0.0, "Ce": 0.0}, "lowest_empty_state_shares": {"O": 0.04, "Si": 0.0, "Hf": 0.0, "W": 0.0, "Ce": 0.96}, "threshold_shift_V": 0.214, "largest_force_left_eV_per_angstrom": 0.823, "dopants": {"Ce": {"effective_coordination_number": 4.48, "oxygen_bond_angstrom": 2.208, "share_of_its_oxygens_on_Si": 0.1, "share_of_its_oxygens_on_Hf": 0.4}, "W": {"effective_coordination_number": 4.48, "oxygen_bond_angstrom": 1.83, "share_of_its_oxygens_on_Si": 0.0, "share_of_its_oxygens_on_Hf": 0.62}}, "Si_O_Si_bridges": 47, "oxygens_on_one_Si": 2, "O_O_bonds": 0}, "structure_from_the_learned_potentials": {"cell_angstrom": [10.5, 10.5, 30.0], "elements": "O O O Si O O Si Si O O O O O O Si O O Si Si O O O Si O O Si Si Si Si O O O Si Si O O O O O O O O O Si O Si O O O O O O Si Si Si O Si O Si O Si O O Si O Si Si O O O O O O O Hf O O O Hf O O O Hf O O O O Hf Hf Hf O Hf Hf Hf O Hf Hf O Hf O Hf Hf O O O Hf Hf O O O O O Hf O O O Hf O O O Hf Hf O Hf O Hf Hf O O O O O O O O O Hf O O O O O O O O O O O O O O O W O O Ce O O W W W O O O O W Ce W O O O O O O", "tags": "001010111011001110000110000011110101011110001100110011000111111100001100212122211211121222112121112111212212211112122212222121111112221122221212111111111111111111111111111111", "positions_angstrom": [[1.993, 1.491, 8.662], [4.124, 2.274, 7.265], [1.866, 8.661, 12.068], [9.264, 4.665, 5.74], [0.113, 0.061, 11.207], [5.684, 2.677, 5.233], [4.683, 10.065, 9.338], [3.886, 4.254, 12.229], [8.313, 0.995, 10.045], [8.797, 4.752, 7.295], [7.05, 8.147, 12.09], [1.124, 5.725, 9.335], [2.145, 7.383, 7.725], [10.11, 0.345, 8.417], [6.612, 4.988, 10.715], [9.796, 8.189, 12.09], [2.942, 3.662, 9.567], [0.971, 0.713, 7.654], [4.201, 2.12, 5.659], [4.209, 0.537, 5.297], [8.827, 8.846, 5.75], [3.663, 2.66, 11.956], [8.683, 10.314, 9.009], [0.707, 1.694, 6.371], [6.186, 9.282, 5.73], [2.077, 8.446, 6.492], [9.853, 7.606, 6.06], [4.667, 9.713, 6.118], [4.544, 1.304, 11.806], [4.432, 7.976, 11.825], [8.133, 4.743, 11.327], [6.642, 4.354, 9.192], [0.854, 7.152, 8.689], [9.366, 3.71, 10.903], [7.365, 2.613, 7.364], [5.448, 4.496, 11.744], [4.688, 10.034, 7.706], [3.302, 9.441, 9.953], [0.703, 8.293, 9.813], [8.584, 9.024, 10.028], [3.675, 0.014, 12.315], [10.065, 7.369, 7.686], [2.804, 2.816, 5.086], [7.881, 3.848, 8.282], [4.889, 0.986, 10.187], [9.186, 0.898, 11.433], [1.689, 9.894, 7.097], [1.978, 3.761, 7.363], [0.46, 4.046, 11.013], [6.203, 6.505, 10.359], [3.549, 8.567, 5.817], [7.71, 10.076, 7.753], [3.309, 9.132, 11.569], [1.809, 4.63, 10.297], [2.926, 2.761, 8.232], [8.186, 3.61, 5.067], [1.425, 3.113, 5.978], [5.839, 9.047, 9.869], [8.394, 8.903, 11.688], [8.348, 10.385, 12.382], [5.848, 7.909, 11.031], [9.29, 2.42, 11.914], [5.724, 1.388, 12.922], [0.492, 8.946, 11.276], [9.304, 6.249, 5.324], [7.235, 2.443, 5.742], [7.643, 9.903, 6.143], [7.726, 0.898, 5.451], [9.048, 3.408, 9.346], [2.818, 5.206, 11.416], [0.268, 4.088, 5.407], [0.856, 7.983, 5.508], [8.43, 4.793, 24.88], [1.803, 4.867, 21.128], [1.886, 3.04, 24.504], [7.04, 8.258, 21.074], [8.428, 1.293, 24.876], [0.414, 10.041, 23.119], [9.801, 8.29, 23.405], [4.412, 4.629, 21.26], [7.149, 1.028, 20.542], [0.412, 3.042, 23.117], [5.601, 8.145, 19.612], [5.627, 4.778, 17.722], [9.482, 4.808, 21.286], [3.137, 10.048, 22.921], [1.438, 6.458, 19.221], [1.886, 10.041, 24.506], [1.887, 6.539, 24.5], [7.137, 6.54, 24.508], [9.932, 10.06, 19.321], [2.842, 3.028, 20.786], [4.552, 8.293, 23.403], [3.189, 10.162, 20.799], [3.181, 8.293, 24.872], [8.398, 9.903, 20.739], [8.122, 6.491, 20.856], [8.39, 3.494, 15.89], [7.133, 3.04, 24.505], [4.307, 6.297, 15.685], [8.036, 2.895, 20.833], [0.227, 4.852, 19.638], [0.738, 1.292, 24.932], [10.373, 4.765, 17.522], [3.181, 4.79, 24.871], [9.8, 1.291, 23.405], [0.248, 8.12, 19.295], [5.989, 8.294, 24.933], [5.662, 3.04, 23.115], [4.291, 8.288, 21.24], [9.547, 1.302, 21.237], [9.301, 3.058, 19.346], [6.188, 0.848, 18.736], [3.139, 6.542, 22.917], [1.336, 3.2, 19.377], [5.665, 6.542, 23.118], [4.548, 1.29, 23.405], [0.74, 4.794, 24.93], [9.399, 6.563, 19.331], [8.388, 10.041, 22.922], [7.136, 10.041, 24.505], [9.798, 4.791, 23.405], [8.431, 8.291, 24.878], [2.181, 5.235, 15.12], [0.74, 8.288, 24.931], [2.771, 6.655, 20.772], [0.206, 1.498, 19.3], [6.927, 4.693, 21.071], [4.194, 1.397, 21.316], [4.723, 10.114, 19.378], [2.72, 8.818, 18.112], [8.387, 6.541, 22.922], [0.415, 6.54, 23.111], [5.988, 4.791, 24.93], [9.605, 8.224, 21.214], [2.132, 7.077, 16.211], [4.552, 4.791, 23.401], [5.986, 1.29, 24.931], [3.134, 3.036, 22.918], [3.179, 1.292, 24.88], [4.266, 6.376, 19.457], [8.384, 3.044, 22.921], [7.224, 9.459, 18.915], [5.667, 10.042, 23.112], [1.806, 8.527, 20.651], [3.358, 1.794, 15.476], [10.342, 8.191, 17.254], [10.284, 1.83, 17.224], [0.572, 6.395, 14.516], [2.209, 1.288, 17.961], [3.953, 3.519, 19.155], [9.021, 8.416, 14.949], [0.21, 7.962, 15.437], [5.815, 3.886, 15.063], [6.375, 9.55, 14.892], [5.566, 0.97, 15.036], [6.646, 6.315, 19.395], [0.704, 3.743, 15.048], [10.03, 3.419, 16.402], [5.506, 4.696, 19.694], [3.588, 8.157, 16.745], [3.798, 9.47, 15.644], [5.012, 1.88, 17.374], [2.727, 4.116, 16.761], [6.998, 0.499, 16.881], [5.815, 5.331, 16.034], [7.48, 8.83, 16.447], [3.275, 2.409, 17.13], [3.431, 4.628, 13.738], [6.419, 3.038, 19.408], [1.775, 1.08, 20.6], [1.11, 9.277, 14.847], [5.335, 8.044, 17.473], [7.187, 6.437, 15.864]]}, "structure_after_r2SCAN": {"cell_angstrom": [10.5, 10.5, 30.0], "elements": "O O O Si O O Si Si O O O O O O Si O O Si Si O O O Si O O Si Si Si Si O O O Si Si O O O O O O O O O Si O Si O O O O O O Si Si Si O Si O Si O Si O O Si O Si Si O O O O O O O Hf O O O Hf O O O Hf O O O O Hf Hf Hf O Hf Hf Hf O Hf Hf O Hf O Hf Hf O O O Hf Hf O O O O O Hf O O O Hf O O O Hf Hf O Hf O Hf Hf O O O O O O O O O Hf O O O O O O O O O O O O O O O W O O Ce O O W W W O O O O W Ce W O O O O O O", "tags": "001010111011001110000110000011110101011110001100110011000111111100001100212122211211121222112121112111212212211112122212222121111112221122221212111111111111111111111111111111", "positions_angstrom": [[1.993, 1.491, 8.662], [4.124, 2.274, 7.265], [1.875, 8.703, 12.048], [9.264, 4.665, 5.74], [0.162, 0.091, 11.156], [5.684, 2.677, 5.233], [4.67, 10.077, 9.314], [4.136, 4.217, 12.214], [8.325, 1.024, 10.039], [8.797, 4.752, 7.295], [7.026, 8.326, 12.135], [1.229, 5.783, 9.425], [2.145, 7.383, 7.725], [10.11, 0.345, 8.417], [6.756, 5.076, 10.655], [9.807, 8.216, 12.054], [3.004, 3.674, 9.562], [0.971, 0.713, 7.654], [4.201, 2.12, 5.659], [4.209, 0.537, 5.297], [8.827, 8.846, 5.75], [3.873, 2.633, 11.994], [8.68, 10.336, 8.998], [0.707, 1.694, 6.371], [6.186, 9.282, 5.73], [2.077, 8.446, 6.492], [9.853, 7.606, 6.06], [4.667, 9.713, 6.118], [4.681, 1.269, 11.719], [4.436, 7.969, 11.794], [8.273, 4.845, 11.249], [6.685, 4.471, 9.137], [0.854, 7.152, 8.689], [9.448, 3.75, 10.862], [7.365, 2.613, 7.364], [5.614, 4.467, 11.588], [4.688, 10.034, 7.706], [3.302, 9.431, 9.928], [0.684, 8.308, 9.787], [8.567, 9.068, 10.04], [3.769, 0.032, 12.235], [10.065, 7.369, 7.686], [2.804, 2.816, 5.086], [7.881, 3.848, 8.282], [4.876, 1.025, 10.072], [9.263, 0.956, 11.379], [1.689, 9.894, 7.097], [1.978, 3.761, 7.363], [0.544, 4.026, 10.976], [6.364, 6.606, 10.397], [3.549, 8.567, 5.817], [7.71, 10.076, 7.753], [3.331, 9.148, 11.546], [1.917, 4.64, 10.348], [2.926, 2.761, 8.232], [8.186, 3.61, 5.067], [1.425, 3.113, 5.978], [5.843, 9.096, 9.876], [8.422, 8.962, 11.692], [8.474, 10.46, 12.406], [5.873, 7.978, 11.042], [9.334, 2.467, 11.886], [6.044, 1.205, 12.585], [0.512, 8.969, 11.236], [9.304, 6.249, 5.324], [7.235, 2.443, 5.742], [7.643, 9.903, 6.143], [7.726, 0.898, 5.451], [9.06, 3.391, 9.332], [2.926, 5.098, 11.533], [0.268, 4.088, 5.407], [0.856, 7.983, 5.508], [10.114, 4.624, 24.438], [3.492, 4.708, 20.704], [3.569, 2.871, 24.062], [8.702, 8.077, 20.666], [10.111, 1.124, 24.434], [2.098, 9.872, 22.677], [11.484, 8.121, 22.964], [6.105, 4.414, 20.774], [8.834, 0.924, 20.12], [2.096, 2.873, 22.675], [7.232, 7.985, 19.222], [7.096, 4.619, 17.24], [11.145, 4.602, 20.836], [4.821, 9.879, 22.479], [3.123, 6.323, 18.815], [3.57, 9.872, 24.064], [3.57, 6.37, 24.058], [8.821, 6.371, 24.066], [11.562, 9.881, 18.963], [4.495, 2.815, 20.364], [6.236, 8.124, 22.961], [4.832, 9.965, 20.376], [4.864, 8.124, 24.43], [10.008, 9.74, 20.31], [9.79, 6.334, 20.41], [9.497, 3.436, 16.143], [8.817, 2.871, 24.063], [5.981, 6.555, 15.322], [9.728, 2.793, 20.344], [1.944, 4.73, 19.225], [2.421, 1.122, 24.49], [12.114, 4.669, 17.097], [4.864, 4.621, 24.429], [11.484, 1.122, 22.963], [1.949, 7.991, 18.947], [7.673, 8.125, 24.491], [7.346, 2.87, 22.673], [5.951, 8.096, 20.826], [11.24, 1.259, 20.743], [10.897, 3.022, 18.717], [7.748, 0.765, 18.345], [4.823, 6.373, 22.475], [2.906, 2.994, 19.075], [7.349, 6.373, 22.676], [6.231, 1.121, 22.963], [2.423, 4.624, 24.488], [11.094, 6.422, 18.928], [10.072, 9.872, 22.48], [8.819, 9.872, 24.063], [11.482, 4.622, 22.963], [10.114, 8.122, 24.436], [2.934, 5.054, 15.252], [2.423, 8.119, 24.489], [4.443, 6.487, 20.37], [1.826, 1.296, 18.868], [8.589, 4.554, 20.598], [5.85, 1.225, 20.884], [6.37, 9.944, 19.027], [4.167, 8.714, 17.838], [10.071, 6.372, 22.48], [2.098, 6.371, 22.669], [7.672, 4.622, 24.488], [11.258, 8.07, 20.8], [3.606, 6.983, 15.916], [6.235, 4.622, 22.959], [7.67, 1.121, 24.489], [4.817, 2.867, 22.476], [4.863, 1.123, 24.439], [5.916, 6.217, 19.033], [10.068, 2.875, 22.479], [8.837, 9.328, 18.553], [7.35, 9.873, 22.67], [3.455, 8.33, 20.363], [4.891, 1.913, 15.071], [11.846, 8.152, 16.945], [11.563, 1.446, 16.894], [1.654, 6.391, 14.4], [3.649, 1.201, 17.456], [5.546, 3.267, 18.698], [10.606, 8.806, 14.681], [1.67, 8.068, 15.138], [7.456, 4.394, 14.32], [7.727, 9.387, 14.654], [6.798, 0.68, 14.549], [8.313, 6.157, 18.904], [1.559, 3.458, 14.912], [11.163, 3.161, 16.449], [7.168, 4.558, 19.203], [5.061, 8.09, 16.424], [5.243, 9.481, 15.389], [6.465, 1.574, 16.975], [4.179, 4.056, 16.567], [8.601, 0.409, 16.567], [7.399, 5.49, 15.651], [9.041, 8.856, 16.191], [4.792, 2.362, 16.792], [4.09, 4.627, 13.758], [8.072, 2.907, 18.922], [3.449, 0.844, 20.102], [2.804, 9.213, 14.587], [6.807, 8.073, 17.177], [8.826, 6.565, 15.651]]}, "run_times": ["melt and quench of 2 cells with the learned potential PET-MAD, 64 runs (174 atoms): 2,205 to 5,605 s each on 4 vCPUs (AMD EPYC, Intel Xeon).", "r²SCAN relaxation, 128 runs (174 atoms): 479 to 16,549 s each on 16 vCPUs (AMD EPYC, Intel Xeon).", "HSE06 single point, 4 runs (174 atoms): 662 to 1,140 s each on 16 vCPUs (AMD EPYC, Intel Xeon)."]}